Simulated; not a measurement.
{"material": "Bi(0001) on HfC(001) (rock salt structure)", "family": "metal films on conducting carbides and nitrides", "design": {"metal": "Bi(0001)", "substrate": "HfC(001)"}, "interface": "Bi(0001) on HfC(001) (rock salt structure)", "metal_structure": "α-arsenic", "model": "A clean film on a clean face, at 0 K. It is strained to a common cell with at least six of its atoms to a layer, and never to a smaller one or a multiple of that, even where the two lattices match, so it usually meets the face at many different sites. The work of adhesion is the work to part them, or twice the metal's surface energy if that is less. The contact angle follows from it by the Young–Dupré equation.", "method": "r²SCAN+rVV10 with PAW at 450 eV, in the DFT code. The learned potential PET-MAD searched for the face's reconstruction and the film's placing, and DFT relaxed the lowest that it found, with the ceramic's lower half held and the film's outer layers rigid. There is no dipole correction. Each material's crystal and surface energy, and an insulator's band edges, were calculated once beforehand, and aren't among this design's timed runs.", "check_against_measurements": {"summary": "The work of adhesion was compared with published wetting, mostly read at second hand (Samsonov 1980, Xiao 1996, Nicholas 1998, Frage 2002, and others). Nearly all is of liquid drops, whose works were divided by 0.78, the median ratio of the liquids' measured tensions to the calculated surface energies. Only six pairs on these crystals were scored, too few for a verdict. Changes between Ag, Cu, Co and Ni on TiN were 0.89 J/m² off, against 1.68 for predicting none. The one change of substrate was 2.7 J/m² off, against a single doubtful angle for Co on ZrN, so the least change is supported only for a change of metal. On TiN and TiC, Ag, Cu, Co and Sn came out 0.5 to 1.2 J/m² too high. Pairs that reacted in the laboratory or were disputed were left out, though some are allowed here, such as Co on TiC. The angle was not scored, and the height is unchecked. Those six are all on the rock salt structure. Two that were found later, Cu on Mo₂C and Ag on Ti₂SnC, were missed by 0.1 and 0.2 J/m². The second was calculated to wet fully, so its value is just twice silver's surface energy. The other structures are unchecked, as are films of Sb, Bi and compounds.", "properties": {"work of adhesion": {"bar": "missed, with an error in a change of 1.30 J/m² where at most 0.45 was allowed, on 4 independent changes where 8 were needed", "least_change_taken_as_resolved": "1.5 J/m²"}}}, "warnings": ["There is no spin–orbit coupling, which weakens the bonds of metallic bismuth, and lowers the conduction edge of a compound of lead or bismuth."], "work_of_adhesion_J_per_m2": 0.62, "work_to_part_J_per_m2": 0.65, "work_to_part_before_sides_relax_J_per_m2": 0.72, "work_to_part_by_PET_MAD_J_per_m2": 0.43, "given_back_as_sides_relax_J_per_m2": {"film": 0.05, "ceramic": 0.01}, "contact_angle_degrees": 0, "metal_surface_energy_J_per_m2": 0.31, "ceramic_surface_energy_mean_of_both_faces_J_per_m2": 2.18, "first_layer_above_highest_ceramic_atom_angstrom": 2.81, "first_layer_to_nearest_ceramic_atom": {"Bi–C": {"least_angstrom": 2.59, "mean_angstrom": 3.18, "film_atoms": 7, "film_atoms_near_the_least": 2, "near_means_within_angstrom": 0.35}, "Bi–Hf": {"least_angstrom": 3.1, "mean_angstrom": 3.22, "film_atoms": 7, "film_atoms_near_the_least": 7, "near_means_within_angstrom": 0.35}}, "in_the_top_angstrom_of_a_cell_of_the_bare_face": "1 C and 1 Hf", "area_angstrom2": 128.6, "film_principal_strains": [0.0624, -0.0227], "angle_as_laid_between_film_shortest_in_plane_bond_and_face_shortest_repeat_degrees": 11.3, "k_mesh": [6, 1, 1], "crystals": ["Bi is indexed in R-3m, with a = 4.521 Å, c = 12.034 Å, as DFT relaxed it. It started from the Crystallography Open Database's entry 9009658, which PET-MAD relaxed first."], "structure_relaxed_by_PET_MAD": {"cell_angstrom": [[3.274, 3.274, 0.0], [-19.644, 19.644, 0.0], [0.0, 0.0, 30.528]], "elements": ["C", "C", "C", "C", "C", "C", "C", "C", "C", "C", "C", "C", "Hf", "Hf", "Hf", "Hf", "Hf", "Hf", "Hf", "Hf", "Hf", "Hf", "Hf", "Hf", "C", "C", "C", "C", "C", "C", "C", "C", "C", "C", "C", "C", "Hf", "Hf", "Hf", "Hf", "Hf", "Hf", "Hf", "Hf", "Hf", "Hf", "Hf", "Hf", "C", "C", "C", "C", "C", "C", "C", "C", "C", "C", "C", "C", "Hf", "Hf", "Hf", "Hf", "Hf", "Hf", "Hf", "Hf", "Hf", "Hf", "Hf", "Hf", "C", "C", "C", "C", "C", "C", "C", "C", "C", "C", "C", "C", "Hf", "Hf", "Hf", "Hf", "Hf", "Hf", "Hf", "Hf", "Hf", "Hf", "Hf", "Hf", "Bi", "Bi", "Bi", "Bi", "Bi", "Bi", "Bi", "Bi", "Bi", "Bi", "Bi", "Bi", "Bi", "Bi", "Bi", "Bi", "Bi", "Bi", "Bi", "Bi", "Bi", "Bi", "Bi", "Bi", "Bi", "Bi", "Bi", "Bi", "Bi", "Bi", "Bi", "Bi", "Bi", "Bi", "Bi", "Bi", "Bi", "Bi", "Bi", "Bi", "Bi", "Bi"], "positions_angstrom": [[-14.733, 18.007, 5.5], [-14.733, 21.281, 5.5], [-11.459, 14.733, 5.5], [-11.459, 18.007, 5.5], [-8.185, 11.459, 5.5], [-8.185, 14.733, 5.5], [-4.911, 8.185, 5.5], [-4.911, 11.459, 5.5], [-1.637, 4.911, 5.5], [-1.637, 8.185, 5.5], [-18.008, 21.281, 5.5], [1.637, 4.911, 5.5], [-16.37, 16.371, 5.581], [-16.37, 19.645, 5.581], [-13.096, 13.096, 5.581], [-13.096, 16.371, 5.581], [-9.822, 9.822, 5.581], [-9.822, 13.096, 5.581], [-6.548, 6.548, 5.581], [-6.548, 9.822, 5.581], [-3.274, 3.274, 5.581], [-3.274, 6.548, 5.581], [-0.0, 0.0, 5.581], [-0.0, 3.274, 5.581], [-16.37, 16.37, 7.819], [-16.37, 19.644, 7.819], [-13.096, 13.096, 7.819], [-13.096, 16.37, 7.819], [-9.822, 9.822, 7.819], [-9.822, 13.096, 7.819], [-6.548, 6.548, 7.819], [-6.548, 9.822, 7.819], [-3.274, 3.274, 7.819], [-3.274, 6.548, 7.819], [0.0, 0.0, 7.819], [-0.0, 3.274, 7.819], [-14.733, 18.007, 7.819], [-14.733, 21.281, 7.819], [-11.459, 14.733, 7.819], [-11.459, 18.007, 7.819], [-8.185, 11.459, 7.819], [-8.185, 14.733, 7.819], [-4.911, 8.185, 7.819], [-4.911, 11.459, 7.819], [-1.637, 4.911, 7.819], [-1.637, 8.185, 7.819], [1.637, 1.637, 7.819], [1.637, 4.911, 7.819], [-14.738, 18.01, 10.162], [-18.009, 18.003, 10.165], [-11.456, 14.732, 10.147], [-14.733, 14.734, 10.147], [-8.177, 11.459, 10.163], [-11.451, 11.455, 10.156], [-4.905, 8.189, 10.146], [-8.183, 8.191, 10.157], [-1.644, 4.906, 10.149], [-4.909, 4.909, 10.148], [1.637, 1.627, 10.157], [-1.643, 1.628, 10.146], [-16.364, 16.368, 10.12], [-16.372, 19.641, 10.112], [-13.1, 13.105, 10.112], [-13.088, 16.366, 10.112], [-9.81, 9.826, 10.112], [-9.822, 13.104, 10.114], [-6.542, 6.549, 10.109], [-6.537, 9.824, 10.116], [-3.272, 3.269, 10.114], [-3.271, 6.548, 10.113], [-0.008, 0.002, 10.116], [-0.01, 3.279, 10.113], [-13.103, 19.649, 12.426], [-16.375, 19.656, 12.5], [-9.814, 16.375, 12.427], [-13.091, 16.372, 12.433], [-6.555, 13.11, 12.485], [-9.811, 13.088, 12.413], [-3.251, 9.834, 12.422], [-6.536, 9.83, 12.429], [-0.015, 6.529, 12.42], [-3.276, 6.558, 12.414], [3.274, 3.267, 12.419], [-0.021, 3.261, 12.425], [-14.704, 17.981, 12.378], [-18.02, 18.002, 12.383], [-11.453, 14.736, 12.393], [-14.726, 14.734, 12.403], [-8.175, 11.47, 12.382], [-11.473, 11.485, 12.368], [-4.895, 8.183, 12.395], [-8.144, 8.158, 12.377], [-1.647, 4.91, 12.396], [-4.905, 4.91, 12.365], [1.604, 1.659, 12.369], [-1.647, 1.635, 12.394], [-25.703, 32.573, 15.003], [-24.03, 28.607, 15.473], [-19.16, 27.788, 15.455], [-18.038, 23.609, 15.447], [-13.211, 22.59, 15.036], [-11.744, 18.377, 15.509], [-30.311, 33.907, 15.428], [-28.357, 31.9, 16.595], [-23.384, 31.183, 16.977], [-21.828, 27.052, 16.99], [-17.254, 26.055, 17.111], [-15.938, 21.841, 16.728], [-11.107, 20.98, 16.945], [-29.467, 36.299, 17.133], [-27.214, 34.796, 19.404], [-25.811, 30.587, 19.404], [-21.134, 29.651, 19.404], [-19.731, 25.442, 19.404], [-15.054, 24.506, 19.404], [-13.65, 20.297, 19.404], [-12.247, 16.087, 19.404], [-25.188, 33.081, 21.017], [-23.784, 28.872, 21.017], [-19.107, 27.936, 21.017], [-17.704, 23.727, 21.017], [-13.027, 22.791, 21.017], [-11.624, 18.582, 21.017], [-29.865, 34.017, 21.017], [-27.838, 32.302, 23.416], [-23.161, 31.366, 23.416], [-21.758, 27.157, 23.416], [-17.08, 26.221, 23.416], [-15.677, 22.012, 23.416], [-11.0, 21.076, 23.416], [-29.241, 36.511, 23.416], [-27.214, 34.796, 25.028], [-25.811, 30.587, 25.028], [-21.134, 29.651, 25.028], [-19.731, 25.442, 25.028], [-15.054, 24.506, 25.028], [-13.65, 20.297, 25.028], [-12.247, 16.087, 25.028]]}, "structure_relaxed_by_DFT": {"cell_angstrom": [[3.274, 3.274, 0.0], [-19.644, 19.644, 0.0], [0.0, 0.0, 30.528]], "elements": ["C", "C", "C", "C", "C", "C", "C", "C", "C", "C", "C", "C", "Hf", "Hf", "Hf", "Hf", "Hf", "Hf", "Hf", "Hf", "Hf", "Hf", "Hf", "Hf", "C", "C", "C", "C", "C", "C", "C", "C", "C", "C", "C", "C", "Hf", "Hf", "Hf", "Hf", "Hf", "Hf", "Hf", "Hf", "Hf", "Hf", "Hf", "Hf", "C", "C", "C", "C", "C", "C", "C", "C", "C", "C", "C", "C", "Hf", "Hf", "Hf", "Hf", "Hf", "Hf", "Hf", "Hf", "Hf", "Hf", "Hf", "Hf", "C", "C", "C", "C", "C", "C", "C", "C", "C", "C", "C", "C", "Hf", "Hf", "Hf", "Hf", "Hf", "Hf", "Hf", "Hf", "Hf", "Hf", "Hf", "Hf", "Bi", "Bi", "Bi", "Bi", "Bi", "Bi", "Bi", "Bi", "Bi", "Bi", "Bi", "Bi", "Bi", "Bi", "Bi", "Bi", "Bi", "Bi", "Bi", "Bi", "Bi", "Bi", "Bi", "Bi", "Bi", "Bi", "Bi", "Bi", "Bi", "Bi", "Bi", "Bi", "Bi", "Bi", "Bi", "Bi", "Bi", "Bi", "Bi", "Bi", "Bi", "Bi"], "positions_angstrom": [[-14.733, 18.007, 5.5], [-14.733, 21.281, 5.5], [-11.459, 14.733, 5.5], [-11.459, 18.007, 5.5], [-8.185, 11.459, 5.5], [-8.185, 14.733, 5.5], [-4.911, 8.185, 5.5], [-4.911, 11.459, 5.5], [-1.637, 4.911, 5.5], [-1.637, 8.185, 5.5], [-18.008, 21.281, 5.5], [1.637, 4.911, 5.5], [-16.37, 16.371, 5.581], [-16.37, 19.645, 5.581], [-13.096, 13.096, 5.581], [-13.096, 16.371, 5.581], [-9.822, 9.822, 5.581], [-9.822, 13.096, 5.581], [-6.548, 6.548, 5.581], [-6.548, 9.822, 5.581], [-3.274, 3.274, 5.581], [-3.274, 6.548, 5.581], [0.0, 0.0, 5.581], [0.0, 3.274, 5.581], [-16.37, 16.37, 7.819], [-16.37, 19.644, 7.819], [-13.096, 13.096, 7.819], [-13.096, 16.37, 7.819], [-9.822, 9.822, 7.819], [-9.822, 13.096, 7.819], [-6.548, 6.548, 7.819], [-6.548, 9.822, 7.819], [-3.274, 3.274, 7.819], [-3.274, 6.548, 7.819], [0.0, 0.0, 7.819], [0.0, 3.274, 7.819], [-14.733, 18.007, 7.819], [-14.733, 21.281, 7.819], [-11.459, 14.733, 7.819], [-11.459, 18.007, 7.819], [-8.185, 11.459, 7.819], [-8.185, 14.733, 7.819], [-4.911, 8.185, 7.819], [-4.911, 11.459, 7.819], [-1.637, 4.911, 7.819], [-1.637, 8.185, 7.819], [1.637, 1.637, 7.819], [1.637, 4.911, 7.819], [-14.738, 18.012, 10.151], [-18.005, 18.007, 10.15], [-11.457, 14.736, 10.126], [-14.732, 14.733, 10.121], [-8.181, 11.459, 10.148], [-11.456, 11.458, 10.141], [-4.907, 8.191, 10.127], [-8.185, 8.192, 10.148], [-1.641, 4.908, 10.129], [-4.91, 4.913, 10.14], [1.64, 1.634, 10.146], [-1.641, 1.634, 10.126], [-16.368, 16.369, 10.119], [-16.372, 19.641, 10.101], [-13.099, 13.1, 10.108], [-13.093, 16.368, 10.109], [-9.816, 9.825, 10.101], [-9.823, 13.102, 10.111], [-6.545, 6.542, 10.109], [-6.543, 9.822, 10.118], [-3.273, 3.278, 10.112], [-3.273, 6.546, 10.113], [-0.004, 0.0, 10.115], [-0.003, 3.28, 10.109], [-13.097, 19.645, 12.431], [-16.363, 19.659, 12.5], [-9.815, 16.376, 12.424], [-13.093, 16.374, 12.43], [-6.566, 13.112, 12.482], [-9.822, 13.09, 12.42], [-3.248, 9.84, 12.431], [-6.536, 9.83, 12.438], [-0.017, 6.525, 12.427], [-3.274, 6.559, 12.423], [3.277, 3.278, 12.426], [-0.019, 3.261, 12.426], [-14.713, 17.99, 12.382], [-18.014, 18.002, 12.378], [-11.46, 14.737, 12.378], [-14.727, 14.73, 12.378], [-8.183, 11.472, 12.371], [-11.467, 11.476, 12.363], [-4.902, 8.181, 12.379], [-8.16, 8.172, 12.378], [-1.64, 4.912, 12.381], [-4.909, 4.91, 12.376], [1.614, 1.652, 12.368], [-1.645, 1.639, 12.378], [-25.649, 32.656, 15.038], [-23.997, 28.658, 15.412], [-19.192, 27.803, 15.386], [-18.047, 23.59, 15.431], [-13.311, 22.598, 15.058], [-11.706, 18.358, 15.452], [-30.248, 33.915, 15.406], [-28.284, 31.977, 16.667], [-23.36, 31.238, 16.896], [-21.821, 27.068, 16.922], [-17.29, 26.08, 17.058], [-16.026, 21.828, 16.815], [-11.124, 21.013, 16.8], [-29.435, 36.322, 17.117], [-27.22, 34.777, 19.313], [-25.817, 30.567, 19.313], [-21.14, 29.632, 19.313], [-19.736, 25.422, 19.313], [-15.059, 24.487, 19.313], [-13.656, 20.277, 19.313], [-12.253, 16.068, 19.313], [-25.193, 33.062, 20.926], [-23.79, 28.852, 20.926], [-19.113, 27.917, 20.926], [-17.71, 23.707, 20.926], [-13.032, 22.772, 20.926], [-11.629, 18.562, 20.926], [-29.87, 33.997, 20.926], [-27.844, 32.282, 23.324], [-23.166, 31.347, 23.324], [-21.763, 27.137, 23.324], [-17.086, 26.202, 23.324], [-15.683, 21.992, 23.324], [-11.006, 21.057, 23.324], [-29.247, 36.492, 23.324], [-27.22, 34.777, 24.937], [-25.817, 30.567, 24.937], [-21.14, 29.632, 24.937], [-19.736, 25.422, 24.937], [-15.059, 24.487, 24.937], [-13.656, 20.277, 24.937], [-12.253, 16.068, 24.937]]}, "work_of_adhesion_is_capped": "The calculated work to part is larger than the metal's own work of cohesion, so the work of adhesion is the latter. The work to part is the interface's, and a margin of under about 0.1 J/m² doesn't settle which would break first.", "run_times": ["search of a film's placings with PET-MAD (138 atoms): 78 s on 16 vCPUs (AMD EPYC).", "r²SCAN+rVV10 relaxation of a slab, 5 runs (42 to 138 atoms): 107 to 382 s each on 16 vCPUs (AMD EPYC, Intel Xeon)."]}